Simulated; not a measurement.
{"series": "Core levels after a step on α-cristobalite SiO₂(101) with 4.9 single silanols per nm²: SiH(NMe₂)₃ binds at O–H and loses L as HL", "what_changes": "which ligand L reacts", "about": "These values are gathered from the members' own records, and the series may have further members that aren't given here. A pair of members is compared in the methods that have both. The methods disagree on it if two put it in opposite orders, each by more than any stated margin, and it's otherwise too close to tell if one is within that margin. Signs are counted likewise. A percentage is null where the mean size is within the margin. Agreement between methods doesn't show that they're right.", "quantities": [{"quantity": "Si 2p3/2 binding energy from the clean face's vacuum level, in eV", "methods_and_checks": ["Plane-wave PAW DFT in VASP 6.6.1, as the difference of total energies with and without a core hole, corrected on a surface for the hole's periodic images. Each functional takes the same structure, which r²SCAN+rVV10 in our DFT code relaxed, mostly from a learned potential's proposal. Each element's binding energies are tied to one measured line, so the functionals' agreement on their size shows little, and it's their changes between members that test them. The runs have a frozen core, and on our test molecules r²SCAN's 2p shifts of Al, Si, P and S were on average 6 to 7% larger than all-electron PySCF's, by up to 0.6 eV, and some metals' were off by as large a share or more. A small shift whose initial- and final-state parts nearly cancel can be off by a larger one. A member with unlike atoms of an element gives the sort that its note names. Unless the quantity names an element, that atom can be of another element from one member to the next, as the one that binds comes first. Outside metals each face has its own zero, its vacuum level, so a change of binding energy between faces includes that of their potentials, and spectra wouldn't show it as it stands. Members can differ in their site and coverage, and their own records have the known errors."], "members": [{"member": "H", "note": "2p3/2 of Si in C6H18N3Si, bonded to 3 N, and to O of the surface; its sort is unchecked against measurements", "r²SCAN": 107.04, "HSE06": 107.09, "PBEsol": 106.89}, {"member": "NMe₂", "note": "2p3/2 of Si in C4H13N2Si, bonded to H and 2 N, and to O of the surface; its sort is unchecked against measurements", "r²SCAN": 107.3, "HSE06": 107.34, "PBEsol": 107.17}], "agreement": {"margin": 0.1, "all methods": {"on_each_member's_sign": {"agree": 2, "disagree": 0}, "on_each_pair's_order": {"agree": 1, "disagree": 0}}, "HSE06 against r²SCAN": {"on_each_member's_sign": {"agree": 2, "disagree": 0}, "on_each_pair's_order": {"agree": 1, "disagree": 0}, "mean_difference": 0.045, "mean_absolute_difference_as_percent_of_the_mean_size": 0.0, "mean_absolute_difference_in_changes_between_members_as_percent_of_their_mean_size": 3.8}, "PBEsol against r²SCAN": {"on_each_member's_sign": {"agree": 2, "disagree": 0}, "on_each_pair's_order": {"agree": 1, "disagree": 0}, "mean_difference": -0.14, "mean_absolute_difference_as_percent_of_the_mean_size": 0.1, "mean_absolute_difference_in_changes_between_members_as_percent_of_their_mean_size": 7.7}}}, {"quantity": "N 1s binding energy from the clean face's vacuum level, in eV", "methods_and_checks": ["Plane-wave PAW DFT in VASP 6.6.1, as the difference of total energies with and without a core hole, corrected on a surface for the hole's periodic images. Each functional takes the same structure, which r²SCAN+rVV10 in our DFT code relaxed, mostly from a learned potential's proposal. Each element's binding energies are tied to one measured line, so the functionals' agreement on their size shows little, and it's their changes between members that test them. The runs have a frozen core, and on our test molecules r²SCAN's 2p shifts of Al, Si, P and S were on average 6 to 7% larger than all-electron PySCF's, by up to 0.6 eV, and some metals' were off by as large a share or more. A small shift whose initial- and final-state parts nearly cancel can be off by a larger one. A member with unlike atoms of an element gives the sort that its note names. Unless the quantity names an element, that atom can be of another element from one member to the next, as the one that binds comes first. Outside metals each face has its own zero, its vacuum level, so a change of binding energy between faces includes that of their potentials, and spectra wouldn't show it as it stands. Members can differ in their site and coverage, and their own records have the known errors."], "members": [{"member": "H", "note": "1s of N in C6H18N3Si, bonded to 2 C and Si; the mean of 2 at 403.98 and 1 at 404.34 in r²SCAN; its sort is unchecked against measurements", "r²SCAN": 404.1, "HSE06": 404.14, "PBEsol": 404.24}, {"member": "NMe₂", "note": "1s of N in C4H13N2Si, bonded to 2 C and Si; the mean of 1 at 404.25 and 1 at 404.49 in r²SCAN; its sort is unchecked against measurements", "r²SCAN": 404.37, "HSE06": 404.42, "PBEsol": 404.5}], "agreement": {"margin": 0.1, "all methods": {"on_each_member's_sign": {"agree": 2, "disagree": 0}, "on_each_pair's_order": {"agree": 1, "disagree": 0}}, "HSE06 against r²SCAN": {"on_each_member's_sign": {"agree": 2, "disagree": 0}, "on_each_pair's_order": {"agree": 1, "disagree": 0}, "mean_difference": 0.045, "mean_absolute_difference_as_percent_of_the_mean_size": 0.0, "mean_absolute_difference_in_changes_between_members_as_percent_of_their_mean_size": 3.7}, "PBEsol against r²SCAN": {"on_each_member's_sign": {"agree": 2, "disagree": 0}, "on_each_pair's_order": {"agree": 1, "disagree": 0}, "mean_difference": 0.135, "mean_absolute_difference_as_percent_of_the_mean_size": 0.0, "mean_absolute_difference_in_changes_between_members_as_percent_of_their_mean_size": 3.7}}}, {"quantity": "C 1s binding energy from the clean face's vacuum level, in eV", "methods_and_checks": ["Plane-wave PAW DFT in VASP 6.6.1, as the difference of total energies with and without a core hole, corrected on a surface for the hole's periodic images. Each functional takes the same structure, which r²SCAN+rVV10 in our DFT code relaxed, mostly from a learned potential's proposal. Each element's binding energies are tied to one measured line, so the functionals' agreement on their size shows little, and it's their changes between members that test them. The runs have a frozen core, and on our test molecules r²SCAN's 2p shifts of Al, Si, P and S were on average 6 to 7% larger than all-electron PySCF's, by up to 0.6 eV, and some metals' were off by as large a share or more. A small shift whose initial- and final-state parts nearly cancel can be off by a larger one. A member with unlike atoms of an element gives the sort that its note names. Unless the quantity names an element, that atom can be of another element from one member to the next, as the one that binds comes first. Outside metals each face has its own zero, its vacuum level, so a change of binding energy between faces includes that of their potentials, and spectra wouldn't show it as it stands. Members can differ in their site and coverage, and their own records have the known errors."], "members": [{"member": "H", "note": "1s of C in C6H18N3Si, bonded to 3 H and N; its sort is unchecked against measurements", "r²SCAN": 291.18, "HSE06": 291.2, "PBEsol": 291.12}, {"member": "NMe₂", "note": "1s of C in C4H13N2Si, bonded to 3 H and N; its sort is unchecked against measurements", "r²SCAN": 291.21, "HSE06": 291.23, "PBEsol": 291.15}], "agreement": {"margin": 0.1, "all methods": {"on_each_member's_sign": {"agree": 2, "disagree": 0}, "on_each_pair's_order": {"agree": 0, "disagree": 0, "too_close_to_tell": 1}}, "HSE06 against r²SCAN": {"on_each_member's_sign": {"agree": 2, "disagree": 0}, "on_each_pair's_order": {"agree": 0, "disagree": 0, "too_close_to_tell": 1}, "mean_difference": 0.02, "mean_absolute_difference_as_percent_of_the_mean_size": 0.0, "mean_absolute_difference_in_changes_between_members_as_percent_of_their_mean_size": null}, "PBEsol against r²SCAN": {"on_each_member's_sign": {"agree": 2, "disagree": 0}, "on_each_pair's_order": {"agree": 0, "disagree": 0, "too_close_to_tell": 1}, "mean_difference": -0.06, "mean_absolute_difference_as_percent_of_the_mean_size": 0.0, "mean_absolute_difference_in_changes_between_members_as_percent_of_their_mean_size": null}}}, {"quantity": "shift from the substrate's own line, of a surface atom that the species has changed, in eV", "methods_and_checks": ["Plane-wave PAW DFT in VASP 6.6.1, as the difference of total energies with and without a core hole, corrected on a surface for the hole's periodic images. Each functional takes the same structure, which r²SCAN+rVV10 in our DFT code relaxed, mostly from a learned potential's proposal. Each element's binding energies are tied to one measured line, so the functionals' agreement on their size shows little, and it's their changes between members that test them. The runs have a frozen core, and on our test molecules r²SCAN's 2p shifts of Al, Si, P and S were on average 6 to 7% larger than all-electron PySCF's, by up to 0.6 eV, and some metals' were off by as large a share or more. A small shift whose initial- and final-state parts nearly cancel can be off by a larger one. A member with unlike atoms of an element gives the sort that its note names. Unless the quantity names an element, that atom can be of another element from one member to the next, as the one that binds comes first. Outside metals each face has its own zero, its vacuum level, so a change of binding energy between faces includes that of their potentials, and spectra wouldn't show it as it stands. Members can differ in their site and coverage, and their own records have the known errors."], "members": [{"member": "H", "note": "1s of surface O bonded to Si, and to Si of the species; its sort is unchecked against measurements", "r²SCAN": -0.46, "HSE06": -0.48, "PBEsol": -0.43}, {"member": "NMe₂", "note": "1s of surface O bonded to Si, and to Si of the species; its sort is unchecked against measurements", "r²SCAN": -0.15, "HSE06": -0.18, "PBEsol": -0.12}], "agreement": {"margin": 0.1, "all methods": {"on_each_member's_sign": {"agree": 2, "disagree": 0}, "on_each_pair's_order": {"agree": 1, "disagree": 0}}, "HSE06 against r²SCAN": {"on_each_member's_sign": {"agree": 2, "disagree": 0}, "on_each_pair's_order": {"agree": 1, "disagree": 0}, "mean_difference": -0.025, "mean_absolute_difference_as_percent_of_the_mean_size": 8.2, "mean_absolute_difference_in_changes_between_members_as_percent_of_their_mean_size": 3.2}, "PBEsol against r²SCAN": {"on_each_member's_sign": {"agree": 2, "disagree": 0}, "on_each_pair's_order": {"agree": 1, "disagree": 0}, "mean_difference": 0.03, "mean_absolute_difference_as_percent_of_the_mean_size": 9.8, "mean_absolute_difference_in_changes_between_members_as_percent_of_their_mean_size": 0.0}}}]}